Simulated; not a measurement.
{"formula": "La3Ag2Si4", "space_group": "C2/m", "property": "Bader charges", "method": {"name": "r²SCAN, with Bader's analysis of the density", "program": "our DFT code", "known_error": "In our tests on over 100 crystals, our DFT code's and VASP's mean charges of an element differed by 0.01 e in the median, and by about 0.3 e at most, in perchlorates, where our DFT code's match a calculation with all the electrons."}, "notes": ["A Bader charge is not an oxidation state: in a salt it's usually smaller, and in an alloy it also counts how the atoms share the space.", "Our own script averages the atoms' charges, and gives any maximum of the density on a bond between two like atoms of a non-metal or metalloid to those atoms.", "Electrons between the atoms, as in an electride, count as an atom's unless the density has a maximum there."], "values": {"mean_charges_e": {"La": 1.53, "Ag": -0.73, "Si": -0.78}, "mean_basin_volumes_Å3": {"La": 22.8, "Ag": 22.9, "Si": 23.3}}, "structure": {"cell": {"a": 11.373, "b": 4.328, "c": 8.568, "beta": 100.56}, "sites": [["La", "2a", 0, 0, 0], ["La", "4i", 0.3372, 0, 0.3289], ["Ag", "4i", 0.3865, 0, 0.7205], ["Si", "4i", 0.0566, 0, 0.3957], ["Si", "4i", 0.2793, 0, 0.9515]], "relaxed_in": "r²SCAN", "starting_structure": "a calculated one from the Alexandria database"}, "ground_state": {"method": "r²SCAN", "program": "our DFT code", "energy_above_hull_meV_per_atom": 4, "magnetic_order": "none"}, "run_times": {"this_property": ["Our DFT code, r²SCAN single point with Bader charges (9 atoms, 480 k-points): 17 s on 16 vCPUs (AMD EPYC)."]}}